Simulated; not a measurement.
{"formula": "CaGa2S4", "space_group": "Fddd", "property": "point defect", "of": {"defect": "Gd on Ca's site", "site": ["Ca", "8a", 0.125, 0.125, 0.125]}, "method": {"name": "HSE06 supercell at one k-point, with the atoms held where r²SCAN left them after a search in PBEsol, and corrected for its size, with the 4f electrons of Gd held in the core, as many as Gd³⁺ has", "program": "VASP 6.6.1, with our DFT code for the band gap and the permittivities, and pydefect 0.10.1 for the correction", "known_error": "This sort of defect wasn't checked systematically, but donors' levels deeper than 0.1 eV were 0.3 eV from measured ones on average, and anion vacancies' 0.5 eV; any level at which the 4f shell of Gd gains or loses an electron is missing, and so is any charge that needs one."}, "notes": ["VASP then ran HSE06 on six of the defect's structures and on the perfect cell, with the atoms held. Those are the states that were stable in r²SCAN or might become so, and the hybrid hasn't tested any other charge. The valence-band top is the perfect cell's highest level, moved by r²SCAN's step from its k-point to the true top, and the gap of 4.0 eV is HSE06's by our DFT code.", "Only the nearest neighbours are listed, so longer bonds may be left out.", "The remaining notes are on the crystal's structure and ground state.", "The gap in r²SCAN is typically 20 to 30% too narrow, by our tests."], "caution": "Some of these results are doubtful; see the notes after them.", "structure": {"origin_choice": 2, "cell": {"a": 12.15, "b": 20.129, "c": 20.23}, "sites": [["Ca", "8a", 0.125, 0.125, 0.125], ["Ca", "8b", 0.125, 0.125, 0.625], ["Ca", "16g", 0.125, 0.125, 0.3728], ["Ga", "32h", 0.0861, 0.3043, 0.2498], ["Ga", "32h", 0.1243, 0.2617, 0.7507], ["S", "32h", 0.0008, 0.3439, 0.4986], ["S", "32h", 0.0015, 0.2502, 0.6653], ["S", "32h", 0.0014, 0.0002, 0.9147], ["S", "32h", 0.0158, 0.0814, 0.7512]], "relaxed_in": "r²SCAN", "starting_structure": "a calculated one from the Materials Project"}, "values": {"host_band_gap_eV": 3.95, "stable_charges": [1, 0, -1, -3], "transition_levels": [{"charges": "+1/0", "above_valence_band_eV": 3.41, "below_conduction_band_eV": 0.54}, {"charges": "0/-1", "above_valence_band_eV": 3.56, "below_conduction_band_eV": 0.39}, {"charges": "-1/-3", "above_valence_band_eV": 3.85, "below_conduction_band_eV": 0.1}]}, "ground_state": {"method": "r²SCAN", "program": "our DFT code", "energy_above_hull_meV_per_atom": 0, "magnetic_order": "none"}, "notes_on_the_results": {"notes": ["Charges from +1 to −3 were calculated, in a supercell of 56 atoms whose images lie 11.8 Å apart. There, at one mean-value k-point, away from Γ, VASP relaxed 23 defect structures with PBEsol, and then, with r²SCAN, the best at each charge that the defect held. A relaxation stops, often at its first step in the second functional, once it is predicted to gain under 4 meV more in the first or 8 meV in the second, and that gain is counted. One that runs out of steps may have up to 50 meV left. The size correction (after Kumagai and Oba) uses a static permittivity of 8.9 to 11.3 by axis. Of three sites it is on the one that is lowest at a charge of +1, by 0.01 and 0.02 eV in PBEsol. Its other charges were started only there, and on another site its levels may differ.", "As the Fermi level rises through the gap, the defect's charge goes from +1 to 0, then −1, then −3. (+1/0) lies 3.41 eV above the valence-band top and 0.54 eV below the conduction-band bottom. (0/−1) lies 3.56 eV above the valence-band top and 0.39 eV below the conduction-band bottom. (−1/−3) lies 3.85 eV above the valence-band top and 0.10 eV below the conduction-band bottom. It takes more than one electron at once (negative U), and there the charge −2 lies 0.29 eV higher.", "Counting from the valence-band top, the study from r²SCAN's energies, in the same gap, has (+1/0) at 3.32 eV; (0/−1) at 3.51 eV; (−1/−3) at 3.81 eV.", "At a charge of +1, it has 8 S at 2.93 to 2.97 Å, where Ca had 8 S at 3.00 to 3.06 Å. At a charge of 0, with one unpaired electron and 62% of the atoms' spin on one Gd, it has 8 S at 2.96 to 2.99 Å, where Ca had 8 S at 3.00 to 3.06 Å. At a charge of −1, it has 8 S at 2.76 to 3.01 Å, where Ca had 8 S at 3.00 to 3.06 Å. At a charge of −3, it has 8 S at 2.78 to 3.19 Å, where Ca had 8 S at 3.00 to 3.06 Å, and lies 0.3 Å off the site.", "The 4f electrons of Gd are held in the core, so any band edge, level or trapping that they would bring is left out. That near the conduction-band bottom, and at so high a charge, (−1/−3) may not lie in the gap at all, given the error of the correction for the cell's size.", "The charge 0 is stable by only 0.07 eV, which is within this method's error, so it may not be stable at all. In the study in r²SCAN, the last electron at a charge of −3 is bound hardly more deeply, if at all, than one that traps itself in the perfect crystal, which gains perhaps 0.17 eV with its self-interaction avoided. So it may belong or pass to the host, and that charge may not be stable. HSE06 often makes so wide a gap too narrow, by a few tenths of an eV or, in the widest, by over 2 eV, so levels may lie further from one edge or both than is given, and one just inside the true gap may be missed."]}, "run_times": {"this_property": ["Our DFT code, r²SCAN single point (56 atoms, 2×2×2 k-mesh): 32 s on 4 vCPUs (AMD EPYC).", "Our DFT code, HSE06 single point with band energies (56 atoms, 4 k-points, bands at 4 k-points): 9.2 min on 32 vCPUs (AMD EPYC).", "Our DFT code, r²SCAN single point with band energies (56 atoms, 3×3×3 k-mesh, bands at 4 k-points): 23 s on 16 vCPUs (AMD EPYC).", "Our DFT code, r²SCAN DFPT Γ-point phonons, permittivity and Born charges with their ground state (56 atoms, 2×2×2 k-mesh, further k-points of its own for the field's response): 4.0 min on 16 vCPUs (AMD EPYC).", "pydefect, finite-size charge corrections, 33 runs: 2 to 3 s each on 4 vCPUs, summing to 76 s.", "Its runs, timed or not, include those on the perfect crystal, and the semilocal search for the defect's structures."]}}